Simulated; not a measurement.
{"formula": "ScF3", "space_group": "Pm-3m", "property": "relaxed structure and ground state", "method": {"name": "revPBE", "program": "dft", "in_general": "The crystal is relaxed with density functional theory in a plane-wave PAW code, using revPBE, a GGA functional, with spin. DFT starts from a learned potential's guess (PET-MAD or PET-OMat) where that lies near the starting structure, and from the starting structure too where the guess goes far. A few collinear magnetic orders are tried wherever a moment survives, and the relaxation keeps the starting symmetry unless such an order lowers it. All this is at 0 K, for perfectly ordered crystals, without zero-point energy, spin–orbit coupling, a Hubbard U or long-range dispersion forces."}, "structure": {"cell": {"a": 4.097}, "sites": [["Sc", "1a", 0, 0, 0], ["F", "3d", 0.5, 0, 0]], "relaxed_in": "revPBE", "starting_structure": "a measured one from the Crystallography Open Database", "before_relaxation": {"space_group": "Pm-3m", "cell": {"a": 4.012}, "sites": [["Sc", "1a", 0, 0, 0], ["F", "3d", 0.5, 0, 0]]}}, "values": {"volume_Å3_per_atom": 17.19, "density_g_per_cm3": 2.46, "formation_energy_eV_per_atom": -3.867, "band_gap_eV": 6.05, "least_direct_gap_eV": 6.55, "magnetic_order": "none"}, "measured": ["Measured at 300 K: a = 4.012 Å (Hu et al., Journal of the American Chemical Society, 2014; COD 4127282). The relaxed volume is 6.5% larger."], "notes_on_the_results": {"notes": ["Relaxed ScF₃: space group Pm-3m, 4 atoms in the primitive cell, 17.19 Å³ per atom, 2.46 g/cm³", "Neighbours: Sc has 6 F at 2.05 Å [ScF₆ octahedron]. F has 2 Sc at 2.05 Å (180° apart).", "Formation energy: −3.867 eV per atom, from hcp Sc (space group P6_3/mmc, ferromagnetic in revPBE, unlike the real metal) and F₂ molecules.", "Magnetism: no moments survive from a start with parallel spins.", "Band gap (revPBE): 6.05 eV, indirect, from R to Γ. The least direct gap is 6.55 eV, at Γ."]}, "run_times": {"this_calculation": ["revPBE single point, 2 runs (4 atoms): 1 s (9×9×9 k-mesh) and 2 s (128 k-points, spin-polarised) on 4 vCPUs (Intel Xeon).", "revPBE relaxation (4 atoms, 128 k-points, 5 steps): 3 s on 4 vCPUs (Intel Xeon).", "revPBE single point with band energies, 2 runs (4 atoms, 128 k-points): 1 s (bands at 49 k-points) and 1 s (bands at 4 k-points) on 4 vCPUs (Intel Xeon).", "Together these used 32 vCPU-seconds."]}}